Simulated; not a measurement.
{"material": "amorphous Si₈₇Mg₁₃ oxynitride with 66% N", "nominal_atomic_percent": {"Mg": 5.4, "N": 38.57, "O": 19.87, "Si": 36.16}, "how_its_cells_were_made": "The learned potential PET-MAD-S 1.6 cooled 6 melts of about 100 atoms (starting temperature 3600 to 4100 K) at 80 to 90 K/ps, with its pressure corrected to DFT's, to 45% of their starting temperature, and then to 300 K in a few ps. VASP, in r²SCAN+rVV10 without spin, then relaxed each glass's atoms and volume at 0 K. Springs kept the hot anions from pairing. So fast a quench leaves more disorder than a real glass has, and the composition may really crystallise or unmix.", "cell": "Number 4 of 6. One cell's values scatter about the glass's.", "atoms_in_the_cell": {"Mg": 6, "N": 40, "O": 20, "Si": 37}, "structure": {"method": "A learned potential's quench, last relaxed in r²SCAN+rVV10 by our DFT code.", "cubic_cell_side_angstrom": 10.61, "positions_angstrom": {"Mg": [[3.69, 5.34, 9.34], [8.34, 1.66, 8.37], [5.8, 9.03, 4.18], [8.09, 1.23, 4.03], [6.75, 3.38, 6.7], [5.63, 6.76, 1.83]], "N": [[1.97, 0.84, 7.1], [8.35, 9.04, 7.17], [6.27, 5.51, 5.63], [8.48, 4.66, 1.88], [7.27, 6.68, 0.34], [10.16, 7.79, 5.47], [1.54, 8.39, 1.17], [6.37, 7.18, 8.15], [3.82, 6.26, 7.15], [9.58, 1.93, 2.85], [6.83, 2.37, 2.69], [9.51, 5.18, 9.87], [7.93, 9.57, 1.5], [1.43, 2.02, 2.53], [8.96, 5.62, 4.33], [2.48, 3.63, 6.89], [2.74, 8.06, 5.45], [1.96, 10.1, 9.57], [6.1, 4.99, 3.13], [5.43, 4.58, 8.26], [1.63, 4.87, 9.54], [7.06, 7.5, 3.31], [0.56, 2.32, 5.33], [3.52, 5.38, 4.6], [10.59, 0.24, 0.78], [4.04, 1.75, 1.84], [10.42, 3.41, 7.8], [4.01, 7.77, 2.83], [9.98, 8.82, 9.98], [5.9, 0.66, 0.75], [6.38, 2.01, 8.53], [5.53, 0.46, 3.91], [0.21, 5.76, 1.54], [5.45, 8.42, 6.04], [1.1, 5.99, 6.14], [8.14, 10.54, 9.74], [8.23, 9.68, 4.3], [8.36, 2.19, 6.08], [4.08, 0.63, 9.25], [3.12, 1.71, 4.6]], "O": [[0.06, 3.13, 0.52], [9.14, 5.68, 7.05], [3.76, 8.68, 8.22], [5.3, 3.12, 5.13], [10.43, 10.32, 5.67], [1.09, 8.79, 7.34], [6.14, 10.03, 8.0], [1.5, 7.02, 3.44], [0.3, 4.21, 3.63], [7.88, 3.81, 8.4], [4.72, 3.09, 10.24], [3.87, 9.25, 0.53], [1.91, 2.32, 9.28], [6.95, 3.99, 0.2], [10.13, 0.19, 8.12], [4.72, 6.57, 10.43], [6.02, 8.82, 10.17], [2.74, 10.21, 2.77], [9.79, 8.03, 2.55], [4.77, 1.07, 6.56]], "Si": [[2.15, 2.16, 5.94], [6.13, 7.19, 9.87], [4.76, 1.5, 5.0], [6.84, 10.03, 0.22], [1.16, 7.74, 6.05], [9.79, 5.07, 2.85], [9.19, 9.21, 5.59], [3.06, 8.87, 1.9], [5.65, 1.26, 2.39], [2.38, 0.91, 8.76], [7.25, 6.05, 4.16], [9.18, 9.99, 0.44], [8.16, 5.31, 0.31], [2.69, 5.25, 6.2], [0.28, 2.58, 3.67], [3.95, 7.98, 6.7], [0.36, 4.74, 0.11], [9.89, 2.66, 6.33], [0.83, 9.49, 0.03], [0.04, 1.8, 1.52], [5.12, 4.68, 4.54], [6.13, 3.49, 9.33], [0.69, 10.34, 7.02], [9.12, 9.56, 8.65], [7.01, 3.85, 2.1], [6.6, 8.65, 7.26], [5.4, 0.82, 8.03], [3.03, 7.03, 4.01], [9.26, 4.64, 8.3], [8.3, 8.64, 2.94], [4.56, 1.59, 0.21], [3.58, 9.52, 9.59], [9.95, 6.12, 5.7], [2.81, 1.24, 2.92], [1.47, 3.65, 8.39], [5.58, 5.9, 7.27], [0.59, 7.32, 2.1]]}}, "density": {"method": "The volume that VASP's r²SCAN+rVV10 gave after the learned potential's quench.", "known_error": "It was 4% from the measured density (root mean square) in 45 oxide glasses and dense films.", "g_per_cm3": 2.87}, "thermal_conductivity": {"method": "Calculated by the harmonic theory of Allen and Feldman, in r²SCAN+rVV10 without spin, by our plane-wave PAW DFT code. That relaxed the cell's atoms again at its volume, to 0.003 eV/Å, and found its force constants by perturbation theory, at 500 eV and Γ. They were interpolated to 4×4×4 wavevectors, with the long-ranged forces of the Born charges. A mode's diffusivity sums its couplings to the others by the heat flux, and we gave that sum's delta function a Gaussian's standard deviation of 1.6 meV, which is four spacings of the lower half of the modes. The modes have Bose–Einstein statistics, and the structure is frozen at every temperature. Anharmonicity, the long free paths of sound waves, any electrons' heat and a film's interfaces are left out.", "known_error": "It usually reads low, and it failed its check on films. For about 55 bulk oxide glasses at room temperature, it gave a median 0.8 of the measured value, and 0.65 to 1.1 for eight in ten. About a quarter of those were measured as diffusivities, which we multiplied by our own heat capacities. For 19 oxide and nitride films the median was 0.8 too, but that range was 0.5 to 1.6, and it predicted the changes between one laboratory's films no better than assuming none. In–Zn and In–Ga–Zn oxides read 0.45 to 0.75, and no oxide of Hf or Zr could be checked. Other temperatures are nearly unchecked, and the cold values can be much lower still, as Si₃N₄'s was at 100 K.", "cautions": ["Some of these results are doubtful; see the notes after them."], "at_300_k_w_per_m_k": 1.23, "along_x_y_and_z_at_300_k_w_per_m_k": [1.27, 1.08, 1.33], "by_temperature_w_per_m_k": {"100 K": 0.483, "150 K": 0.757, "200 K": 0.962, "250 K": 1.11, "300 K": 1.23, "400 K": 1.38, "500 K": 1.47, "600 K": 1.53}, "notes_on_the_results": {"cautions": ["In this cell, halving or doubling the Gaussian changes the value at 100 K by 11%."]}}, "dielectric_response": {"method": "Perturbation theory in r²SCAN+rVV10 by our DFT code, on a shifted 2×2×2 mesh, with the ions' part from the harmonic modes at Γ. One soft mode can dominate that part in a cell.", "known_error": "These weren't themselves checked against measurements. In 356 oxide cells both constants were a median 2% above those of a method in VASP, whose static constant erred by about 25% against measured oxides. That one was 1.6 to 1.8 times too high for five of nine films with much La or Zr, and only 0.4 to 0.6 of the four highest measured constants, those of Nb₂O₅, SrTa₂O₆, LaLuO₃ and a bismuth borate.", "electronic_dielectric_constant": 3.48, "static_dielectric_constant": 8.33, "mean_born_charges_e": {"Mg": 2.1, "N": -2.28, "O": -2.0, "Si": 3.2}}, "run_times": ["r²SCAN+rVV10 relaxation, perturbation theory with a field and Allen–Feldman sums in our DFT code (103 atoms): 388 s on 16 vCPUs (AMD EPYC)."]}